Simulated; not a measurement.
{"step": "CH3NNH* → CH3NN* + H*", "face": "Pt(111)", "about": "Part of a network of reactions for the thermal atomic layer deposition of Pt on itself. The slab was cut from the crystal at rev-vdW-DF2's lattice (a = 3.954 Å), and is 6.8 Å thick, with its lowest 50% of atoms held. In rev-vdW-DF2's tests of this slab with Cl, CO and an adatom, a finer k-mesh than the energies' moved an energy of adsorption by up to 0.02 eV (1.5%), a wider cell (where the site was the same) by 0.03 eV (1.7%), and more held layers by 0.04 eV (2.7%), where the percentages are of those energies' mean size.", "method": "Plane-wave PAW DFT in our DFT code. rev-vdW-DF2 made the structures and vibrations, from starts that learned potentials proposed, and r²SCAN+rVV10, optB88-vdW and RPBE are single points on those structures. optB88-vdW is close kin to rev-vdW-DF2, so their agreement shows little, and RPBE has no dispersion, so it binds large fragments too weakly. A star marks what is adsorbed. Each fragment is alone in its cell on a clean face, where a film that grows is crowded and rough. Energies are electronic, with no zero-point energy unless they say so. The slab is Pt76, with its lowest 38 atoms held, in a cell of 1.29 nm² by 25 Å, with a dipole correction. Its k-mesh is 2×2 shifted for structures and 3×3 shifted for energies, which are extrapolated from a Gaussian smearing of 0.2 eV. Each energy had a search for lower electronic states. rev-vdW-DF2's also tested for a magnet, and the other methods have spin only where it found one. Wavenumbers are with the slab held still, so by the reduced mass the stretch of a bond to one of its atoms is too low, by up to about half where that atom is much the lighter. Reactants and products are each at their lowest found, and apart, from runs that aren't among those timed here. Free molecules and solids were relaxed in rev-vdW-DF2 too, in cells and meshes of their own, and each method has one cutoff for them and the slab. Atoms count as bonded within 1.22 times the sum of their covalent radii plus 0.1 Å, and hollows of different stacking aren't told apart.", "search": "The learned potential PET-MAD began 18 scans and 40 guesses with the bonds half made, and refined the lowest, which it also tried at 24 other places. Another learned potential climbed from 32 copies of the lowest tops. DFT tried 3 of the lowest paths, and a lower one may exist. Moves between sites and conformers are taken to be faster than the step. One calculator jumped between all these structures, which is the likely cause of any warning on its trajectory's energy.", "known_errors": ["Against 15 barriers of small molecules on Ru, Rh, Ir and NiAl, derived from measurements (three are those of functionals that match molecular beams, one of them RPBE), the mean absolute error was 0.41 eV (46% of the mean size) in rev-vdW-DF2, 0.50 (55%) in r²SCAN+rVV10, 0.35 (39%) in optB88-vdW and 0.16 (18%) in RPBE. On average rev-vdW-DF2 put the 7 from the gas 0.56 eV (77%) too low, the 5 splittings on the surface 0.29 eV (31%) too low and the 3 recombinations 0.28 eV (22%) too high. In rev-vdW-DF2, 29 differences between them of over 0.2 eV (0.87 on average) were 58% off, and 86% had the right sign. So rev-vdW-DF2 missed our pass mark (0.2 eV and 25%, with differences under 50% off and 85% right in sign). RPBE met it. Trends between faces are barely tested. No measured case had a halogen, a precursor or a large ligand, or was on Mo or a silicide.", "A random 162 steps were searched again on PET-MAD alone, about three times as hard and from another seed. In rev-vdW-DF2 its top was over 0.1 eV lower (about 14% of a typical barrier) in 24, and that much higher in 11. Only 10 of the lower ones were converged saddles that lead to the products, and those were at most 0.5 eV lower.", "As a test of the program alone, VASP made r²SCAN+rVV10 single points on the same structures for 1099 steps of smaller fragments without spin. Its barriers differed from our DFT code's by a mean 0.004 eV (0.6% of their mean size), and by at most 0.03."], "outcome": "The top is a saddle that was converged on DFT's forces, with a negative curvature along its mode. DFT relaxations from its two sides gave the structures before and after it. Those could stop at 0.05 eV/Å, so either may be a shelf and no true minimum.", "top_above_the_reactants_eV": {"rev-vdW-DF2": 0.66, "r²SCAN+rVV10": 0.65, "optB88-vdW": 0.67, "RPBE": 0.72, "range": "0.07 eV, 10% of their mean size (0.02 eV without RPBE)"}, "top_above_the_free_molecule_eV": {"rev-vdW-DF2": -1.02, "r²SCAN+rVV10": -1.33, "optB88-vdW": -0.94, "RPBE": 0.1, "range": "1.43 eV, 169% of their mean size (0.39 eV without RPBE)", "signs": "differ, but only by RPBE's"}, "reaction_energy_eV": {"rev-vdW-DF2": -0.27, "r²SCAN+rVV10": -0.36, "optB88-vdW": -0.26, "RPBE": -0.32, "range": "0.10 eV, 33% of their mean size (0.10 eV without RPBE)", "signs": "agree"}, "rates": {"about": "By transition-state theory, at kT/h over the highest in free energy of the top and the two sides, with no tunnelling, diffusion or count of equivalent paths. Where two fragments meet, a constant is per site, and is to be multiplied by both coverages. The adsorbate's atoms vibrate harmonically on a rigid slab, with imaginary modes and those under 50 cm⁻¹ raised to that, which understates the entropy of what is loosely bound.", "°C": [200, 300, 400], "forward": {"rev-vdW-DF2_zero_point_change_to_the_top_eV": -0.18, "rev-vdW-DF2_prefactor_over_the_top_at_300_°C_per_s": "2.7e+12", "log10_rate_constant_per_s": {"rev-vdW-DF2": [7.2, 8.2, 8.8], "r²SCAN+rVV10": [7.4, 8.3, 8.9], "optB88-vdW": [7.2, 8.1, 8.8], "RPBE": [6.7, 7.7, 8.5], "range": [0.7, 0.6, 0.4], "range_without_RPBE": [0.2, 0.2, 0.1]}}, "backward": {"rev-vdW-DF2_zero_point_change_to_the_top_eV": -0.01, "rev-vdW-DF2_prefactor_over_the_top_at_300_°C_per_s": "3.4e+12", "log10_rate_constant_per_s": {"rev-vdW-DF2": [2.7, 4.4, 5.7], "r²SCAN+rVV10": [1.8, 3.7, 5.0], "optB88-vdW": [2.8, 4.5, 5.7], "RPBE": [1.6, 3.5, 4.9], "range": [1.2, 1.0, 0.8], "range_without_RPBE": [1.0, 0.8, 0.7]}}, "from_the_gas": {"about": "Of an ideal gas that is trapped at every collision, and then either leaves or takes this step, on 15 sites a nm².", "collisions_per_site_and_s_at_10_Pa": [12000.0, 11000.0, 10000.0], "log10_chance_per_collision": {"rev-vdW-DF2": [0.0, 0.0, 0.0], "r²SCAN+rVV10": [0.0, 0.0, 0.0], "optB88-vdW": [0.0, 0.0, 0.0], "RPBE": [-5.0, -4.9, -4.8], "range": [5.0, 4.9, 4.8], "range_without_RPBE": [0.0, 0.0, 0.0]}}}, "in_rev-vdW-DF2": {"apart": {"CH3NNH*": "N to 1 Pt (×2)", "CH3NN*": "N to 1 Pt (×2)", "H*": "H to 3 Pt"}, "along_the_path": {"before": {"eV_against_the_top_on_the_structures_mesh": -0.67, "parting_N6–H7_Å": 1.03, "bonded": "N to 1 Pt (×2)"}, "top": {"eV_against_the_top_on_the_structures_mesh": 0.0, "parting_N6–H7_Å": 1.34, "bonded": "N to 1 Pt (×2); H to 1 Pt"}, "after": {"eV_against_the_top_on_the_structures_mesh": -0.85, "parting_N6–H7_Å": 2.9, "bonded": "N to 1 Pt (×2); H to 1 Pt"}}, "at_the_top": {"bonds_to_the_slab_Å": {"N5–Pt(s)": [2.03], "N6–Pt(s)": [2.04], "H7–Pt(s)": [1.76]}, "own_bonds_Å": {"C1–H2": 1.09, "C1–H3": 1.1, "C1–H4": 1.11, "C1–N5": 1.46, "N5–N6": 1.28, "N6–H7": 1.34}, "bader_charge_e": -0.1, "bader_charges_e": {"C1": 0.3, "H2": 0.06, "H3": 0.05, "H4": 0.05, "N5": -0.44, "N6": -0.31, "H7": 0.19}, "work_function_eV": {"clean": 5.95, "with_it": 5.3}, "d_band_centre_of_the_bonded_atoms_when_clean_eV": -2.18, "largest_move_of_a_slab_atom_Å": 0.15, "wavenumbers_cm-1": "980i 99 163 177 238 280 384 424 619 951 969 1047 1115 1267 1300 1376 1412 1419 2871 2999 3067", "structure_Å": "C1 0.00 0.00 3.01; H2 -0.64 0.89 3.08; H3 0.53 -0.18 3.95; H4 -0.62 -0.88 2.74; N5 0.98 0.22 1.94; N6 1.91 -0.65 1.82; H7 1.38 -1.87 1.64; Pt(s) 0.36 0.75 0.08; Pt(s) 3.00 -0.46 0.11; Pt(s) 0.72 -2.28 0.06"}}, "notes": ["No barrier was sought between the gas and its adsorbed state."], "run_times": ["a search for a fragment's poses with the learned potential PET-MAD (83 atoms): 447 s on 16 vCPUs (AMD EPYC).", "a search for a step's saddles with the learned potential PET-MAD (83 atoms): 929 s on 16 vCPUs (AMD EPYC).", "rev-vdW-DF2 search for a saddle and its ends in our DFT code, with the learned potential PET-MAD choosing the steps (83 atoms): 2,148 s on 16 vCPUs (Intel Xeon).", "rev-vdW-DF2 relaxation of a slab in our DFT code (76 atoms): 85 s on 16 vCPUs (Intel Xeon).", "rev-vdW-DF2 single point on a slab in our DFT code, with a search for lower electronic states, 3 runs (76 to 83 atoms): 26 to 684 s each on 16 vCPUs (AMD EPYC).", "r²SCAN+rVV10 single point on a slab in our DFT code, with a search for lower electronic states, 2 runs (76 to 83 atoms): 201 to 273 s each on 16 vCPUs (AMD EPYC).", "optB88-vdW single point on a slab in our DFT code, with a search for lower electronic states, 2 runs (76 to 83 atoms): 106 to 316 s each on 16 vCPUs (AMD EPYC, Intel Xeon).", "RPBE single point on a slab in our DFT code, with a search for lower electronic states, 2 runs (76 to 83 atoms): 88 to 117 s each on 16 vCPUs (Intel Xeon).", "searches for saddles and their ends with a learned potential, and not DFT (83 atoms): 20 s on one shared H100.", "rev-vdW-DF2 force constants of an adsorbate by finite differences in our DFT code, 2 runs (83 atoms): 841 to 1,216 s each on 16 vCPUs (Intel Xeon)."]}